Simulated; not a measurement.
{"formula": "Zr2O", "space_group": "Pnnm", "property": "Bader charges", "method": {"name": "r²SCAN, with Bader's analysis of the density", "program": "our DFT code", "known_error": "In our tests on over 100 crystals, our DFT code's and VASP's mean charges of an element differed by 0.01 e in the median, and by about 0.3 e at most, in perchlorates, where our DFT code's match a calculation with all the electrons."}, "notes": ["A Bader charge is not an oxidation state: in a salt it's usually smaller, and in an alloy it also counts how the atoms share the space.", "Our own script averages the atoms' charges, and gives any maximum of the density on a bond between two like atoms of a non-metal or metalloid to those atoms.", "Electrons between the atoms, as in an electride, count as an atom's unless the density has a maximum there."], "values": {"mean_charges_e": {"Zr": 0.74, "O": -1.48}, "mean_basin_volumes_Å3": {"Zr": 18.6, "O": 10.5}}, "structure": {"cell": {"a": 5.165, "b": 5.74, "c": 3.214}, "sites": [["Zr", "4g", 0.2411, 0.3377, 0], ["O", "2a", 0, 0, 0]], "relaxed_in": "r²SCAN", "starting_structure": "a calculated one from the Open Quantum Materials Database"}, "ground_state": {"method": "r²SCAN", "program": "our DFT code", "energy_above_hull_meV_per_atom": 24, "magnetic_order": "none"}, "notes_on_the_results": {"notes": ["The remaining notes are on the crystal's structure and ground state.", "The crystal lies 24 meV per atom above another structure of this formula, one from OQMD in space group P-31m."]}, "run_times": {"this_property": ["Our DFT code, r²SCAN single point with Bader charges (6 atoms, 924 k-points): 22 s on 4 vCPUs (AMD EPYC)."]}}